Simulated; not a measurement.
{"formula": "GdBi2O4I", "space_group": "P4/mmm", "property": "Mössbauer parameters", "of": {"nucleus": "155Gd"}, "method": {"name": "r²SCAN", "program": "dft", "known_error": "In our tests its isomer shifts missed 17 measured ones by 0.02 mm/s on average, of a range of 0.7."}, "notes": ["The parameters are for atoms at rest. Velocities are for the γ ray of 86.5 keV. The coupling is eQVzz, for the ground level's tabulated quadrupole moment Q of +1270 mb (Stone, IAEA, INDC(NDS)-0833, 2021).", "The isomer shift is against a source in SmPd₃, from the density at the nucleus by a straight line that is fitted to the measured shifts of 17 sites. Thirteen of those sites are in closely related silicides, and none is in an oxide. In our tests on three metals, Vzz was 0.4 to 1.6 times the measured one.", "Spin–orbit coupling is left out, which can move the gradients at and beside Gd, Bi and I. In our tests it moved some heavy elements' by next to nothing, and Bi's in Bi₂Se₃ by over half.", "The gradients are those of the magnetic state, whose order, uneven filling of the orbitals or slight distortion can give a site a gradient or an asymmetry that the structure's symmetry forbids.", "The remaining notes are on the crystal's structure and ground state.", "The gap in r²SCAN is typically 20 to 30% too narrow, by our tests.", "With spin–orbit coupling a gap in r²SCAN is usually too narrow, so it needn't be nearer the real one than the gap without.", "r²SCAN can choose the wrong magnetic order, or give one to a crystal that really has none."], "structure": {"cell": {"a": 3.936, "c": 9.703}, "sites": [["Gd", "1a", 0, 0, 0], ["Bi", "2h", 0.5, 0.5, 0.256], ["O", "4i", 0, 0.5, 0.1448], ["I", "1b", 0, 0, 0.5]], "relaxed_in": "r²SCAN", "starting_structure": "a measured one from the Crystallography Open Database"}, "values": {"sites": {"Gd": {"isomer_shift_mm_per_s": 0.54, "quadrupole_coupling_mm_per_s": -2.16, "Vzz_1e21_V_per_m2": -4.92, "asymmetry": 0, "Vzz_axis": "along c"}}}, "ground_state": {"method": "r²SCAN", "program": "dft", "energy_above_hull_meV_per_atom": 0, "magnetic_order": "antiferromagnetic"}, "notes_on_the_results": {"notes": ["No hyperfine field is given, since in our tests at Eu and Gd its contact part was 3 to 8 times the whole measured field."]}, "run_times": {"this_property": ["r²SCAN single point with electric field gradients (16 atoms, 128 k-points, spin-polarised): 68 s on 4 vCPUs (AMD EPYC)."]}}